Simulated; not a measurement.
{"film": "IrSi", "face": "IrSi(011)", "precursor": "IrH(PF3)4", "co_reactants": ["SiHCl3", "H2"], "about": "A calculated cycle of thermal atomic layer deposition (ALD), in growth on one face of the film itself, so it says nothing of nucleation on another material. Its values are calculated, and use a measurement only where they say so. The precursor and the process may never have been tried, and volatility wasn't calculated. * marks an adsorbed species, (g) a gas and (s) a solid. Formulas show which atoms are joined, and no multiple bonds.", "caveat": "In rev-vdW-DF2's tests of this slab with Cl, CO and an adatom, a finer k-mesh than the energies' moved an energy of adsorption by up to 0.03 eV (1.6%), and more held layers by 0.07 eV (4.1%), where the percentages are of those energies' mean size.", "series": ["Thermal ALD on IrSi(011) with SiHCl3 and then H2, in which the metal's precursor changes", "Thermal ALD on IrSi(011) from IrH(PF3)4, in which the co-reactant changes", "Thermal ALD from IrH(PF3)4 and SiHCl3 and then H2, in which the film or its face changes"], "conditions": "IrH(PF3)4 at 10 Pa for 2 s, then SiHCl3 at 100 Pa for 10 s, then H2 at 100 Pa for 10 s, each followed by 5 s in vacuum.", "method": {"slab": "The slab was cut from the crystal at rev-vdW-DF2's lattice (a = 5.556, b = 3.295, c = 6.265 Å), and is 7.4 Å thick, with its lowest 50% of atoms held and Si outermost. In rev-vdW-DF2 it had the lowest surface energy, by only 1 to 3%, of 38 endings of 9 low-index faces that aren't polar, each in its smallest cell, at chemical potentials midway between those of the film's equilibria with its two neighbouring solids.", "dft": "Plane-wave PAW DFT in our DFT code. Each adsorbed fragment and each step was calculated alone on a slab about 11 to 14 Å wide. Learned potentials proposed poses and paths, and rev-vdW-DF2 gave the structures and the adsorbates' harmonic vibrations. r²SCAN+rVV10, optB88-vdW and RPBE are single points on those. optB88-vdW is close kin to rev-vdW-DF2, so their agreement shows little. RPBE has no dispersion, and can leave a molecule unbound on those structures, which acts as a false barrier to its landing, so its kinetics means little for bulky precursors.", "network": "The steps were listed by rule: the loss of each ligand, the scissions of small fragments, chosen transfers of H and of ligands, and the ways to volatile products. A step outside that list may be faster. A metal complex or silane that any of our cycles doses is taken only in the pose in which it lands, even where a step makes it on the face. Some have a form that is lower by 0.2 to about 2 eV, so such a step can be far too slow.", "rates": "Harmonic transition-state theory, on the adsorbates' own modes less a saddle's lowest, with those under 50 cm⁻¹ raised to that, and ideal gases with their full entropy. There's no tunnelling, and equivalent paths count once. Diffusion and a molecule's landing in its adsorbed state are assumed to have no barrier. An atom joins or leaves a solid, with no barrier, as a bare adatom. On a flat face a lone one usually lies well above the solid, so the last ligand may leave more easily at a real step or island. A metal atom can also do so with one of the face's O, as at a kink, and in a further run with one halogen. Either can give etching, which may or may not be real. Where DFT's layers of a compound film's own elements, or of Al or Zn, gather into islands, atoms also pass straight between those and the solids, which can speed etching as well as growth, though a step's values are a lone adatom's. Other atoms first have to leave theirs.", "simulation": "Our own mean-field rate equations, with 15 sites a nm² and nothing fitted to measurements, ran from the clean face for up to 100 cycles. Residues can go on building up for thousands, so even a growth that isn't marked as still changing may later fall, or stop. By-products never return, one with a metal, Si or B but no C or H leaves no faster than its vapour pressure in that functional allows (where it isn't also a reactant, and the calculated solids and 100 Pa of O2 can make it up; RPBE's is often many powers of ten above the others', and can give false etching), and the face keeps its structure. In a cycle, residues stay on top and block the face, and a solid that their chemical potentials favour is only noted. The precursor was also run by itself, on the steps that all its cycles on this face share, and once more with its metal's carbides, nitrides, oxides and phosphides free to grow and one atomic layer of the film within reach. Any carbon of its own can also become graphite, with no barrier, in a third such run, and in no other. In those three its own O, and its N except on a nitride, are crowded as its other fragments are. No other solid has a surface of its own, so the model can miss the growth of an oxide that ends a real window. The cycles ended sooner only where they repeated exactly, or were very slow to integrate. Any others are marked as still changing if their deposit varied by over 5% plus 0.005 atoms a nm² in the last 30, unless they swing. A swing's mean can depend on the time steps. The metal and each calculated compound of the film's two elements can grow, with no barrier to nucleation or to mixing, though a bare metal atom reaches a compound only through its pure solid, and one atomic layer of the earlier film can react in each cycle, or in the whole of a reactant's run by itself. Many windows rest on that depth. Si or B that nothing takes up stays adsorbed, so its dose limits itself by assumption. Bare foreign adatoms that are under 1e-20 a site name no solid, unless the face also holds islands of them, or bare carbon chains. A gas whose solids weren't calculated is assumed to have another halide's vapour pressure: IrCl3 takes IrI3's. In rev-vdW-DF2 at 300 °C, 37 pairs of one metal's like chlorides, bromides and iodides, of which at least one was under 100 Pa, differed by a mean 0.8 powers of ten (6% of the free energy of vaporisation), and Mo's and Rh's fluorides by up to 4.", "crowding": "A fragment's binding weakens as in DFT's layers of it, or of one with the same two or more atoms other than H, and steeply beyond the densest, which a small cell can make too sharp for a large ligand. Any other, and NH3, is raised by the layer's spreading pressure times its van der Waals footprint, and if it's volatile by at most its binding. Any attraction in DFT's layers is left out, unless single atoms gather into islands. A gas with a calculated vapour pressure counts as volatile above 1e-4 Pa, a sharp switch that can itself start or stop the growth. Only this cycle's own layers lend their curves, so another cycle on this face may crowd the same fragment differently. A molecule that may lie on top of the layer takes almost no room, so one that evaporates slowly can pile up past a layer. A metal complex's saddle is raised as its reactants are, and any other by the mean of its two sides. There are no hydrogen bonds between unlike species, so NH3 and H2O are hindered too much. In 5678 of our rev-vdW-DF2 calculations of a fragment or a saddle in a layer of another, made after this rule was chosen, the mean rise was 0.52 eV, and 0.80 eV by this rule, whose mean error was 0.50 eV (77% of the rises' mean size). 40% of those layers were of O, CO, Cl or F, and 75% on pure metals. A full layer can jam, since a step's products need their whole size in it, which can give a false lack of growth. Growth can be very sensitive to those sizes: making one residue 7% smaller cut one cycle's a hundredfold, and giving fragments that differ only in H their own sizes, in place of one, moved some onsets by over 200 K, in several functionals alike. The model also assumes that H crowds only H, that bare metal atoms crowd only each other, that a co-reactant's own O, N, halogen, Si, B, Al or Zn species crowd only each other (but for O beside a halide or oxide precursor), and that all the rest crowd each other. In DFT's layers those groups do crowd each other. The assumption stands in for a real layer's defects and for reactions on top of it, so the groups' amounts can add up to more than a real face holds. One further run has a single group."}, "checks_against_measurements": ["This model missed our pass mark against published processes (70% of each outcome right, and temperatures within 50 K, better than guessing their median and 75% in order). So did an earlier version, whose cases guided its changes. It ran at its own doses, on flat faces, and is fitted to no case, but wasn't built blind to any. Growth counted, self-limited or not, at any temperature that the paper tried, unless one foreign solid stayed favoured. The figures are rev-vdW-DF2's. Its new cases are too few for a pass. Of 6 processes that grew the metal, it grew it in 3, but all of those are just old cases with one more dose. In 6 that grew an oxide or a nitride, it grew no metal, but nothing else either. For 7 precursors, its temperatures of decomposition were a mean 219 K from the published ones (42% of the absolute temperature; +162 K with its sign), or 120 K (23%; +40 K) if their carbon can become graphite, against 85 K for guessing their median. Many of the published ones are only upper bounds, and one is disputed. On the old cases, which are no test of the changes, it grew the metal in 19 of the 24 that did (RPBE in 4, and rev-vdW-DF2 in 2 if every adsorbate crowds every other), and wrongly in 3 of the 11 that didn't. It was off by 78 K (16%; +58 K) in 18 lowest reported temperatures of growth, against 47 K for guessing, and by 267 K (50%; +255 K) in 8 of decomposition, or 126 K (24%; +37 K) with graphite, against 86 K. Temperatures outside 50 to 650 °C count as those ends, and without graphite 9 of the 15 precursors didn't decompose below 650 °C. Most of the processes that grew the metal burn the ligands of Ru, Rh or Ir, and none confirms the model's growth from a chloride, or of a silicide or an aluminide.", "Against the tabulated enthalpies of 26 whole reactions of 12 precursors (halides, carbonyls and RuO₄), for each molecule of precursor, the mean absolute error was 1.57 eV (47% of the mean size) in rev-vdW-DF2, 1.59 (47%) in r²SCAN+rVV10, 1.94 (57%) in optB88-vdW and 1.76 (52%) in RPBE. Every one was too far uphill in every method, so the methods' spread doesn't show this error. VASP repeated three of them in all but RPBE, and was a further 0.05 to 0.36 eV uphill (2% to 13% of the error). In rev-vdW-DF2, 93 differences between them of over 0.3 eV (5.1 on average) were 15% off, and 95% had the right sign. So rev-vdW-DF2 missed our pass mark (0.5 eV and 15%). For 3 that burn two precursors' ligands, the mean absolute error was 5.53 eV (8.9% of the mean size) in rev-vdW-DF2, 4.46 (7.1%) in r²SCAN+rVV10, 5.67 (9.1%) in optB88-vdW and 4.88 (7.8%) in RPBE. So rev-vdW-DF2 missed our pass mark (the same).", "Against 15 barriers of small molecules on Ru, Rh, Ir and NiAl, derived from measurements (three are those of functionals that match molecular beams, one of them RPBE), the mean absolute error was 0.41 eV (46% of the mean size) in rev-vdW-DF2, 0.50 (55%) in r²SCAN+rVV10, 0.35 (39%) in optB88-vdW and 0.16 (18%) in RPBE. On average rev-vdW-DF2 put the 7 from the gas 0.56 eV (77%) too low, the 5 splittings on the surface 0.29 eV (31%) too low and the 3 recombinations 0.28 eV (22%) too high. In rev-vdW-DF2, 29 differences between them of over 0.2 eV (0.87 on average) were 58% off, and 86% had the right sign. So rev-vdW-DF2 missed our pass mark (0.2 eV and 25%, with differences under 50% off and 85% right in sign). RPBE met it. Trends between faces are barely tested. No measured case had a halogen, a precursor or a large ligand, or was on Mo or a silicide.", "Against 9 binding energies of H, O and small molecules on Ru, Rh and Ir, derived from measurements, the mean absolute error was 0.33 eV (29% of the mean size) in rev-vdW-DF2, 0.49 (43%) in r²SCAN+rVV10, 0.33 (29%) in optB88-vdW and 0.29 (25%) in RPBE. In rev-vdW-DF2, all of them were too strong. RPBE's error is mostly that of NH₃ and two alkanes, which it binds too weakly or not at all. In rev-vdW-DF2, 7 differences between them of over 0.2 eV (0.61 on average) were 25% off, and 100% had the right sign. So rev-vdW-DF2 missed our pass mark (0.2 eV and 25%, with differences under 50% off and 85% right in sign). Trends between faces are barely tested. No measured case had a halogen, a precursor or a large ligand, or was on Mo or a compound."], "this_network": {"fragments": 62, "steps": {"with a saddle": 64, "with no saddle on their lowest proposed path": 10, "with an estimated top": 6, "dropped, since a fragment of theirs falls apart by itself": 2}, "layers": 11}, "how_steps_are_given": "Each functional's list is the reaction energy and the barrier (electronic, in eV), and log10 of the rate constant per second at 200, 300 and 400 °C. All are for the bare face, and count from reactants that lie apart, so crowding changes them. A rate is the constant times each reactant's coverage, and a landing's is for one site at its dose's pressure. The bonds and the prefactor are rev-vdW-DF2's, and the prefactor goes with the electronic barrier at 300 °C. The lists of fastest steps rank only scissions, chosen transfers and desorption, and not additions or most other reverse steps, which may be faster.", "cycle": {"simulation": "rev-vdW-DF2's at 625 °C", "outcome": "self-limited growth, with solid IrP2 favoured; the precursor by itself deposits more if its residues can form Ir2P", "its last cycle's balance for each Ir atom, to two figures, without traces but with side reactions, which an endless supply of gas can make huge": "IrH(PF3)4(g) + 2100 SiHCl3(g) + 1.6 H2(g) → 0.98 IrSi(s) + 3.6 PF3(g) + 2100 SiCl2(g) + 0.41 SiF2(g) + 2100 HCl(g) + 0.37 PH3(g) + 0.051 Cl(g) + 0.28 HF(g)", "route": "One closed route along that cycle's net flows, for one unit of IrSi. Others run beside it, so its net reaction needn't be the balance.", "net": {"reaction": "IrH(PF3)4(g) + SiHCl3(g) + 1/2 H2(g) → IrSi(s) + 4 PF3(g) + 3 HCl(g)", "electronic energy, and free energy at 200, 300 and 400 °C with each gas at 1 bar, in eV": {"rev-vdW-DF2": [2.89, -0.67, -1.35, -2.02], "r²SCAN+rVV10": [3.96, 0.39, -0.29, -0.95], "optB88-vdW": [3.08, -0.48, -1.16, -1.83], "RPBE": [2.53, -1.03, -1.71, -2.38]}, "agreement": "The functionals agree on the sign at 300 °C, where they differ by up to 1.42 eV, or 126% of its mean size.", "by_other_methods": {"about": "Enthalpy at 298 K, partly from measurement. The gases and the solid's free atoms are in each method, in Gaussians, with rev-vdW-DF2's vibrations. The atoms condense by their elements' measured enthalpies of sublimation (CRC Handbook, 2000), and a compound forms from its elements in rev-vdW-DF2. It has no spin–orbit coupling, whose lowering of a heavy atom would put deposition further downhill. No rate or simulation uses it. Against the tabulated enthalpies of 12 reductions of gaseous halides and oxides by H₂, the mean absolute error was 0.46 eV (20% of the mean size) in ωB97M-V, 0.55 (23%) in ωB97M(2) and 0.35 (15%) in CCSD(T). So ωB97M-V missed our pass mark (0.5 eV and 15%). On the 26 reactions by which the slabs' methods were checked, the mean absolute error was 0.72 eV (21% of the mean size) in ωB97M-V, 0.85 (25%) in ωB97M(2) and 0.32 (9.4%) in CCSD(T). On the 3 that burn ligands, the mean absolute error was 1.68 eV (2.7% of the mean size) in ωB97M-V, 1.68 (2.7%) in ωB97M(2) and 0.32 (2.1%) in CCSD(T) (on the 1 that gave a value). No scored case had Rh or Ir.", "enthalpy_at_25_°C_eV": {"CCSD(T)": 3.36, "ωB97M-V": 3.34, "ωB97M(2)": 3.95}}}, "doses": [{"dose": "IrH(PF3)4", "sum": "1/2 IrSi(s) + IrH(PF3)4(g) → 1/2 Ir3Si(s) + 4 PF3(g) + 1/2 H2(g)", "steps": [{"step": "IrH(PF3)4(g) → IrH(PF3)4*", "rev-vdW-DF2": [-0.95, 0.0, 3.5, 3.5, 3.5], "r²SCAN+rVV10": [-1.25, 0.0, 3.5, 3.5, 3.5], "optB88-vdW": [-1.18, 0.0, 3.5, 3.5, 3.5], "RPBE": [0.7, 0.7, -10.7, -9.2, -8.1]}, {"step": "IrH(PF3)4* → IrH(PF3)3* + PF3*", "rev-vdW-DF2": [-1.87, 0.24, 10.7, 11.1, 11.3], "r²SCAN+rVV10": [-2.17, 0.16, 11.6, 11.8, 12.0], "optB88-vdW": [-1.62, 0.36, 9.5, 10.1, 10.5], "RPBE": [-1.73, 0.43, 8.7, 9.4, 9.9], "bonds_at_the_saddle": "Ir–P 2.98 Å", "log10_prefactor": 13.2}, {"step": "IrH(PF3)3* → Ir(PF3)3* + H*", "rev-vdW-DF2": [-0.4, 0.01, 13.0, 13.0, 13.1], "r²SCAN+rVV10": [-0.59, 0.0, 13.0, 13.1, 13.1], "optB88-vdW": [-0.32, 0.02, 12.9, 12.9, 13.0], "RPBE": [-0.36, 0.02, 12.9, 12.9, 13.0], "bonds_at_the_saddle": "Ir–H 2.15 Å", "log10_prefactor": 13.1}, {"step": "Ir(PF3)3* → Ir(PF3)2* + PF3*", "rev-vdW-DF2": [-0.59, 0.77, 4.7, 6.2, 7.2], "r²SCAN+rVV10": [-0.56, 0.88, 3.6, 5.2, 6.3], "optB88-vdW": [-0.54, 0.74, 5.1, 6.4, 7.4], "RPBE": [-0.31, 0.78, 4.6, 6.0, 7.0], "bonds_at_the_saddle": "Ir–P 3.07 Å", "log10_prefactor": 12.9}, {"step": "Ir(PF3)2* → Ir(PF3)* + PF3*", "rev-vdW-DF2": [0.53, 1.24, -0.5, 1.7, 3.3], "r²SCAN+rVV10": [0.65, 1.41, -2.4, 0.3, 2.1], "optB88-vdW": [0.53, 1.19, 0.0, 2.2, 3.7], "RPBE": [0.44, 1.03, 1.8, 3.6, 5.0], "bonds_at_the_saddle": "Ir–P 2.37 Å", "log10_prefactor": 12.7}, {"step": "Ir(PF3)* → Ir* + PF3*", "rev-vdW-DF2": [0.9, 1.81, -6.7, -3.4, -1.0], "r²SCAN+rVV10": [1.0, 1.99, -8.6, -5.0, -2.4], "optB88-vdW": [0.87, 1.79, -6.5, -3.2, -0.9], "RPBE": [1.01, 2.06, -9.4, -5.6, -2.9], "bonds_at_the_saddle": "Ir–P 3.67 Å", "log10_prefactor": 12.5}, {"step": "PF3* → PF3(g)", "times": "4", "rev-vdW-DF2": [1.3, 1.3, 3.7, 5.9, 7.5], "r²SCAN+rVV10": [1.69, 1.69, -0.4, 2.5, 4.5], "optB88-vdW": [1.26, 1.26, 4.1, 6.3, 7.7], "RPBE": [0.71, 0.71, 10.1, 11.2, 11.9], "log10_prefactor": 17.4}, {"step": "2 H* → H2*", "times": "1/2", "rev-vdW-DF2": [0.66, 1.09, 2.3, 4.3, 5.7], "r²SCAN+rVV10": [0.99, 1.39, -0.9, 1.6, 3.5], "optB88-vdW": [0.51, 0.93, 3.9, 5.7, 6.9], "RPBE": [0.48, 1.01, 3.1, 5.0, 6.3], "bonds_at_the_saddle": "H–H 0.79 Å", "log10_prefactor": 13.9}, {"step": "H2* → H2(g)", "times": "1/2", "rev-vdW-DF2": [0.06, 0.06, 11.8, 11.7, 11.6], "r²SCAN+rVV10": [0.07, 0.07, 11.6, 11.6, 11.5], "optB88-vdW": [0.07, 0.07, 11.7, 11.6, 11.6], "RPBE": [-0.02, 0.0, 12.6, 12.4, 12.2], "log10_prefactor": 12.2}, {"step": "Ir* → Ir(s)", "reaction_energy_eV": {"rev-vdW-DF2": -1.2, "r²SCAN+rVV10": -1.33, "optB88-vdW": -1.1, "RPBE": -1.08}}, {"step": "3/2 IrSi(s) → 1/2 Ir3Si(s) + Si*", "times": "1/3", "reaction_energy_eV": {"rev-vdW-DF2": 0.74, "r²SCAN+rVV10": 0.88, "optB88-vdW": 0.78, "RPBE": 0.75}}, {"step": "3 Ir(s) + Si* → Ir3Si(s)", "times": "1/3", "reaction_energy_eV": {"rev-vdW-DF2": -0.91, "r²SCAN+rVV10": -1.09, "optB88-vdW": -0.86, "RPBE": -0.95}}]}, {"dose": "SiHCl3", "sum": "1/2 Ir3Si(s) + SiHCl3(g) → 3/2 IrSi(s) + HCl(g) + 2 Cl*", "steps": [{"step": "SiHCl3(g) → SiHCl3*", "rev-vdW-DF2": [-0.47, 0.0, 4.8, 4.8, 4.8], "r²SCAN+rVV10": [-0.54, 0.0, 4.8, 4.8, 4.8], "optB88-vdW": [-0.55, 0.0, 4.8, 4.8, 4.8], "RPBE": [0.25, 0.25, -1.2, -0.5, 0.0]}, {"step": "SiHCl3* → SiCl3* + H*", "rev-vdW-DF2": [-1.4, 0.04, 11.7, 11.7, 11.8], "r²SCAN+rVV10": [-1.67, 0.02, 11.9, 11.9, 11.9], "optB88-vdW": [-1.21, 0.09, 11.2, 11.3, 11.4], "RPBE": [-1.03, 0.15, 10.5, 10.8, 11.0], "bonds_at_the_saddle": "Si–H 1.56 Å", "log10_prefactor": 12.1}, {"step": "SiCl3* → SiCl2* + Cl*", "rev-vdW-DF2": [-0.67, 0.02, 12.5, 12.5, 12.6], "r²SCAN+rVV10": [-0.78, 0.03, 12.4, 12.4, 12.5], "optB88-vdW": [-0.65, 0.02, 12.5, 12.5, 12.5], "RPBE": [-0.75, 0.05, 12.1, 12.2, 12.3], "bonds_at_the_saddle": "Cl–Si 2.49 Å", "log10_prefactor": 12.7}, {"step": "SiCl2* → SiCl* + Cl*", "rev-vdW-DF2": [-0.03, 0.36, 9.1, 9.8, 10.2], "r²SCAN+rVV10": [-0.03, 0.39, 8.7, 9.4, 10.0], "optB88-vdW": [0.01, 0.38, 8.9, 9.6, 10.1], "RPBE": [-0.24, 0.28, 9.9, 10.4, 10.8], "bonds_at_the_saddle": "Si–Cl 3.60 Å", "log10_prefactor": 12.9}, {"step": "SiCl* → Cl* + Si*", "rev-vdW-DF2": [-0.21, 0.41, 8.2, 9.0, 9.5], "r²SCAN+rVV10": [-0.24, 0.5, 7.3, 8.2, 8.8], "optB88-vdW": [-0.2, 0.36, 8.8, 9.5, 9.9], "RPBE": [-0.13, 0.58, 6.4, 7.5, 8.2], "bonds_at_the_saddle": "Si–Cl 2.14 Å", "log10_prefactor": 12.6}, {"step": "1/2 Ir3Si(s) + Si* → 3/2 IrSi(s)", "reaction_energy_eV": {"rev-vdW-DF2": -0.74, "r²SCAN+rVV10": -0.88, "optB88-vdW": -0.78, "RPBE": -0.75}}, {"step": "Cl* + H* → HCl*", "rev-vdW-DF2": [1.39, 1.47, -1.6, 1.0, 2.8], "r²SCAN+rVV10": [1.67, 1.75, -4.6, -1.4, 0.7], "optB88-vdW": [1.33, 1.43, -1.2, 1.3, 3.1], "RPBE": [1.32, 1.55, -2.4, 0.3, 2.2], "bonds_at_the_saddle": "Cl–H 1.55 Å", "log10_prefactor": 13.9}, {"step": "HCl* → HCl(g)", "rev-vdW-DF2": [0.34, 0.34, 10.9, 11.4, 11.7], "r²SCAN+rVV10": [0.39, 0.39, 10.3, 10.9, 11.4], "optB88-vdW": [0.36, 0.36, 10.6, 11.2, 11.6], "RPBE": [0.0, 0.0, 13.0, 13.1, 13.1], "log10_prefactor": 14.4}]}, {"dose": "H2", "sum": "H2(g) + 2 Cl* → 2 HCl(g)", "steps": [{"step": "H2(g) → H2*", "rev-vdW-DF2": [-0.06, 0.0, 5.8, 5.7, 5.7], "r²SCAN+rVV10": [-0.07, 0.0, 5.8, 5.7, 5.7], "optB88-vdW": [-0.07, 0.0, 5.8, 5.7, 5.7], "RPBE": [0.02, 0.02, 5.8, 5.7, 5.7]}, {"step": "H2* → 2 H*", "rev-vdW-DF2": [-0.66, 0.42, 6.4, 7.2, 7.7], "r²SCAN+rVV10": [-0.99, 0.4, 6.6, 7.3, 7.8], "optB88-vdW": [-0.51, 0.43, 6.4, 7.1, 7.7], "RPBE": [-0.48, 0.53, 5.3, 6.2, 6.9], "bonds_at_the_saddle": "H–H 0.79 Å", "log10_prefactor": 10.9}, {"step": "Cl* + H* → HCl*", "times": "2", "values": "as above"}, {"step": "HCl* → HCl(g)", "times": "2", "values": "as above"}]}]}, "competing_reactions": {"fastest_steps_of_each_reactant_and_ligand": {"IrH(PF3)4*": [{"step": "IrH(PF3)4* → IrH(PF3)4(g)", "rev-vdW-DF2": [0.95, 0.95, 9.8, 11.3, 12.4], "r²SCAN+rVV10": [1.25, 1.25, 6.5, 8.6, 10.1], "optB88-vdW": [1.18, 1.18, 7.3, 9.3, 10.7], "RPBE": [-0.7, 0.0, 13.0, 13.1, 13.1], "log10_prefactor": 19.6}, {"step": "IrH(PF3)4* → IrH(PF3)3* + PF3*", "values": "as above"}, {"step": "IrH(PF3)4* → Ir(PF3)4* + H*", "rev-vdW-DF2": [-0.49, 0.25, 10.6, 11.0, 11.3], "r²SCAN+rVV10": [-0.73, 0.21, 11.1, 11.4, 11.6], "optB88-vdW": [-0.31, 0.31, 9.9, 10.4, 10.8], "RPBE": [0.19, 0.53, 7.7, 8.6, 9.2], "bonds_at_the_saddle": "Ir–H 2.33 Å", "log10_prefactor": 13.2}], "SiHCl3*": [{"step": "SiHCl3* → SiHCl3(g)", "rev-vdW-DF2": [0.47, 0.47, 11.3, 12.0, 12.5], "r²SCAN+rVV10": [0.54, 0.54, 10.6, 11.4, 12.0], "optB88-vdW": [0.55, 0.55, 10.5, 11.4, 12.0], "RPBE": [-0.25, 0.0, 13.0, 13.1, 13.1], "log10_prefactor": 16.2}, {"step": "SiHCl3* → SiCl3* + H*", "values": "as above"}, {"step": "SiHCl3* → SiHCl2* + Cl*", "note": "Its top isn't a converged saddle, but is held where a learned potential's was.", "rev-vdW-DF2": [-1.78, 0.12, 10.8, 11.0, 11.2], "r²SCAN+rVV10": [-2.07, 0.1, 11.0, 11.2, 11.3], "optB88-vdW": [-1.59, 0.15, 10.4, 10.7, 10.9], "RPBE": [-1.5, 0.17, 10.3, 10.6, 10.8], "log10_prefactor": 12.1}], "H2*": [{"step": "H2* → H2(g)", "values": "as above"}, {"step": "H2* → 2 H*", "values": "as above"}], "PF3*": [{"step": "PF3* → PF2* + F*", "rev-vdW-DF2": [-1.17, 0.36, 8.4, 9.0, 9.5], "r²SCAN+rVV10": [-1.25, 0.43, 7.7, 8.4, 9.0], "optB88-vdW": [-1.17, 0.37, 8.3, 8.9, 9.4], "RPBE": [-1.17, 0.47, 7.2, 8.0, 8.6], "bonds_at_the_saddle": "P–F 1.75 Å", "log10_prefactor": 12.2}, {"step": "PF3* → PF3(g)", "values": "as above"}]}, "the_precursor_alone": {"about": "One dose and purge of the precursor on the clean face at 400 °C, in rev-vdW-DF2's simulation.", "gases_given_off_less_taken_up_per_nm2": {"PF3(g)": 0.85, "IrH(PF3)4(g)": -0.62, "H2(g)": 0.31}, "left_on_each_nm2": {"F*": 3.9, "P*": 1.3, "Ir(PF3)*": 0.34}, "one_of_its_routes": "IrH(PF3)4(g) → Ir(PF3)* + 3 PF3(g) + 1/2 H2(g)", "steps": [{"step": "IrH(PF3)4(g) → IrH(PF3)4*", "values": "as above"}, {"step": "IrH(PF3)4* → IrH(PF3)3* + PF3*", "values": "as above"}, {"step": "IrH(PF3)3* → Ir(PF3)3* + H*", "values": "as above"}, {"step": "Ir(PF3)3* → Ir(PF3)2* + PF3*", "values": "as above"}, {"step": "Ir(PF3)2* → Ir(PF3)* + PF3*", "values": "as above"}, {"step": "PF3* → PF3(g)", "times": "3", "values": "as above"}, {"step": "2 H* → H2*", "times": "1/2", "values": "as above"}, {"step": "H2* → H2(g)", "times": "1/2", "values": "as above"}]}, "by_thermodynamics": {"about": "Each reactant's most favourable overall reaction by itself or with the film, whatever its rate, among the calculated solids and this network's gases, by rev-vdW-DF2's free energy at 300 °C.", "IrH(PF3)4": {"reaction": "4 IrSi(s) + IrH(PF3)4(g) → Ir3Si(s) + 2 IrP2(s) + 3 SiF4(g) + 1/2 H2(g)", "electronic energy, and free energy at 200, 300 and 400 °C with each gas at 1 bar, in eV": {"rev-vdW-DF2": [-8.66, -10.08, -10.34, -10.6], "r²SCAN+rVV10": [-8.71, -10.13, -10.39, -10.65], "optB88-vdW": [-8.94, -10.36, -10.62, -10.88], "RPBE": [-7.83, -9.25, -9.51, -9.77]}, "agreement": "The functionals agree on the sign at 300 °C, where they differ by up to 1.11 eV, or 11% of its mean size."}, "SiHCl3": {"reaction": "IrSi(s) + SiHCl3(g) → 1/4 Ir4Si5(s) + 3/4 SiCl4(g) + 1/2 H2(g)", "electronic energy, and free energy at 200, 300 and 400 °C with each gas at 1 bar, in eV": {"rev-vdW-DF2": [-0.13, -0.17, -0.18, -0.18], "r²SCAN+rVV10": [-0.14, -0.19, -0.2, -0.2], "optB88-vdW": [-0.1, -0.14, -0.15, -0.16], "RPBE": [-0.05, -0.1, -0.1, -0.11]}, "agreement": "The functionals agree on the sign at 300 °C, where they differ by up to 0.10 eV, or 63% of its mean size."}, "H2": "none"}, "decomposition_in_the_gas": {"method": "Single points in Gaussian bases in our DFT code, on PBE0-D3(BJ) structures, for the single steps that a search with the learned potential OrbMol-v2 found likeliest. Saddles have transition-state theory's rates, and bonds that break without one a ceiling, from rejoining at every collision. The rates are for 10 Pa of the vapour in 100 Pa of N2, and are forward ones alone, so less is lost where the products rejoin. Surfaces, chains and routes of several steps aren't counted, and can be far faster. Against 5 measured rates of silanes' and aluminium alkyls' eliminations at high pressure, the rates were off by a mean factor of 18.1 in ωB97M-V, 19.8 in PBE0-D3(BJ) and 86.0 in r²SCAN-D4. As free-energy barriers, in ωB97M-V, 8 differences between them of over 0.2 eV (0.68 on average) were 29% off, and 100% had the right sign. So ωB97M-V missed our pass mark (tenfold, with differences under 50% off and 85% right in sign). No transition metal's rate was checked, nor the slowing at low pressure. These rates aren't in the simulation.", "IrH(PF3)4": {"fastest_at_400_°C": "IrH(PF3)4 → IrH(PF3)3 + PF3", "log10 of a ceiling on the calculated channels' forward rate per second at 200, 300 and 400 °C": {"ωB97M-V": [1.5, 4.7, 6.4], "PBE0-D3(BJ)": [0.6, 4.0, 6.1], "r²SCAN-D4": [0.6, 4.0, 6.1], "ωB97M(2)": [0.8, 4.2, 6.2], "CCSD(T)": [2.3, 5.4, 6.5]}}, "SiHCl3": {"fastest_at_400_°C": "SiHCl3 → SiCl2 + HCl", "log10 of the calculated channels' forward rate per second at 200, 300 and 400 °C": {"ωB97M-V": [-18.0, -12.5, -8.6], "PBE0-D3(BJ)": [-16.2, -11.0, -7.4], "r²SCAN-D4": [-15.6, -10.5, -7.0], "ωB97M(2)": [-18.8, -13.1, -9.2], "CCSD(T)": [-18.4, -12.8, -8.9]}}, "H2": {"fastest_at_400_°C": "H2 → 2 H", "log10 of a ceiling on the calculated channels' forward rate per second at 200, 300 and 400 °C": {"ωB97M-V": [-39.8, -31.6, -25.8], "PBE0-D3(BJ)": [-38.0, -30.1, -24.5], "r²SCAN-D4": [-39.4, -31.3, -25.6], "ωB97M(2)": [-39.8, -31.6, -25.8], "CCSD(T)": [-40.2, -31.9, -26.1]}}}}, "simulated_growth": {"about": "Simulated every 25 °C. Growth is the metal's atoms a nm² in the last cycle, and counts from 0.15. It's unlimited, as in chemical vapour deposition, if it's over 30 or if a dose of the precursor by itself still deposits over a quarter as much after 200 to 1,900 s of it, on the shared steps, which lack any traps or routes that this cycle's add. That deposit may then still be changing, by tenfold or more. What one reactant deposits otherwise is named at about that share, and etching is a net loss of the metal. Such rates assume an endless supply of gas. Self-limited growth needn't be saturated, since the cycle may clear the residues that stop a reactant by itself. A window is where growth is self-limited, the metal's share of the deposit is within 9 at.% of the film's, the precursor doesn't go on depositing with its residues, and no foreign solid is named. One is named only if it's favoured at the end of every dose (in unlimited growth, of the precursor's), among the elements and the incomplete set of compounds, nearly all binary, that were calculated. The face also has to hold over one atom a nm² of each of its foreign elements, even if only in whole ligands, so a solid may be favoured within a window too. Of several, the one that gains most for each of its atoms is named, though another may be more stable. All four functionals put every checked deposition from a halide, a carbonyl or RuO4 too far uphill, by about half of its enthalpy's mean size, so a lack of growth, or etching, may be false even where they agree.", "doubt": "Any metal from the precursor by itself grows at this compound face's rates, though it would soon cover the face, so such growth may be false. Near or below the simulated amounts of P*, DFT's layers rebuild the face or react, so their saturation is unsure, and a real face may go on reacting.", "rev-vdW-DF2": {"outcomes": {"50 to 125 °C": "no growth of IrSi, with solid IrP2 favoured", "150 to 475 °C": "no growth of IrSi", "500 to 600 °C": "no growth of IrSi, with solid IrP2 favoured", "625 to 650 °C": "self-limited growth, with solid IrP2 favoured; the precursor by itself deposits more if its residues can form Ir2P"}, "°C": [100, 150, 200, 250, 300, 350, 400], "Ir in a cycle": [0, 0, 0, 0, 0.018, 0.009, 0.022], "Si in a cycle": [0, 0, 0.013, 0, 0.029, 0.013, 0.022], "Ir from the precursor alone": [0, 0, 0, 0, 0, 0.027, 0.026], "still_changing_in_the_last_cycle": "325 to 350 °C", "earlier_cycles_that_did_grow_where_the_last_doesn't,_if_ten_or_more": {"350 °C": 16, "375 °C": 16, "400 °C": 19}, "at_400_°C_where_the_cycles_give_no_growth": {"left_on_each_nm2": {"P*": 10, "Si*": 1.7}, "most_limiting_step": "PH3* → PH3(g), in the dose and purge of H2. Its barrier on the bare face is 1.24 eV. Made ten times faster both ways, it raises the growth a few cycles later from 0.022 to 0.049, the most of 22 tried that pile up no residue. Over the last 20 of 200 more cycles the mean growth is 0.059 with that haste, and 0.022 without."}}, "r²SCAN+rVV10": {"outcomes": {"50 to 250 °C": "no growth of IrSi, with solid IrP2 favoured", "275 to 600 °C": "no growth of IrSi", "625 °C": "self-limited growth", "650 °C": "self-limited growth; the precursor by itself deposits more if its residues can form Ir2P"}, "°C": [100, 150, 200, 250, 300, 350, 400], "Ir in a cycle": [0, 0, 0, 0, 0, 0.013, 0.018], "Si in a cycle": [0, 0, 0, 0.018, 0, 0.021, 0.031], "Ir from the precursor alone": [0, 0, 0, 0, 0, 0, 0.032], "still_changing_in_the_last_cycle": "300 and 375 to 400 °C", "at_400_°C_where_the_cycles_give_no_growth": {"left_on_each_nm2": {"P*": 9.8, "Si*": 6.5, "SiCl*": 1.2, "SiCl2*": 0.35}}}, "optB88-vdW": {"outcomes": {"50 to 175 °C": "no growth of IrSi, with solid IrP2 favoured", "200 to 325 °C": "no growth of IrSi", "350 to 450 °C": "no growth of IrSi, with solid IrP2 favoured", "475 to 575 °C": "self-limited growth, with solid IrP2 favoured", "600 to 650 °C": "self-limited growth, with solid IrP2 favoured; the precursor by itself deposits more if its residues can form IrP2"}, "°C": [100, 150, 200, 250, 300, 350, 400], "Ir in a cycle": [0, 0, 0, 0, 0.037, 0.041, 0.12], "Si in a cycle": [0, 0, 0.011, 0, 0.051, 0.042, 0.12], "Ir from the precursor alone": [0, 0, 0, 0, 0.0054, 0.025, 0.039], "still_changing_in_the_last_cycle": "325 to 375 and 425 to 475 °C", "earlier_cycles_that_did_grow_where_the_last_doesn't,_if_ten_or_more": {"325 °C": 14, "350 °C": 31, "375 °C": 51, "400 °C": 41}, "at_400_°C_where_the_cycles_give_no_growth": {"left_on_each_nm2": {"P*": 8.5, "F*": 0.76, "Si*": 0.065}, "most_limiting_step": "PF3* → PF3(g), in the dose and purge of IrH(PF3)4. Its barrier on the bare face is 1.26 eV. Made ten times faster both ways, it raises the growth a few cycles later from 0.12 to 0.19, the most of 20 tried that pile up no residue. Over the last 20 of 200 more cycles the mean growth is 0.18 with that haste, and 0.076 without."}}, "RPBE": {"outcomes": {"50 to 650 °C": "no growth of IrSi"}, "°C": [100, 150, 200, 250, 300, 350, 400], "Ir in a cycle": [0, 0, 0, 0, 0, 0, 0], "Si in a cycle": [0, 0, 0, 0, 0.009, 0.0088, 0.0052], "Ir from the precursor alone": [0, 0, 0, 0, 0, 0, 0], "still_changing_in_the_last_cycle": "350 to 400 °C", "at_400_°C_where_the_cycles_give_no_growth": {"left_on_each_nm2": {"Si*": 2.6}, "most_limiting_step": "None was confirmed. Making SiCl2* → SiCl2(g) ten times faster both ways raises the growth a few cycles later from 2.8e-08 to 2.3e-07, the most of 13 tried that pile up no residue, but that gain fades. Over the last 20 of 200 more cycles the mean growth is 9.8e-09 with that haste, and 1.1e-10 without. No other step was followed so long."}}, "rev-vdW-DF2, if every adsorbate crowds every other": {"50 to 250 °C": "no growth of IrSi, with solid IrP2 favoured", "275 to 300 °C": "no growth of IrSi", "325 to 575 °C": "no growth of IrSi, with solid IrP2 favoured", "600 to 625 °C": "no growth of IrSi, with solid IrP2 favoured; the precursor by itself deposits more if its residues can form Ir2P", "650 °C": "self-limited growth, off the film's composition, with solid IrP2 favoured; the precursor by itself deposits more if its residues can form Ir2P"}, "rev-vdW-DF2, if a metal atom can join or leave the film with one halogen, as at a kink": {"50 to 125 °C": "no growth of IrSi, with solid IrP2 favoured", "150 to 475 °C": "no growth of IrSi", "500 to 600 °C": "no growth of IrSi, with solid IrP2 favoured", "625 to 650 °C": "self-limited growth, with solid IrP2 favoured; the precursor by itself deposits more if its residues can form Ir2P"}}, "one_simulated_cycle": {"about": "Cycle 100 of rev-vdW-DF2's simulation at 625 °C, on each nm². Only the largest amounts are given.", "doses": [{"dose": "IrH(PF3)4", "gases_given_off_less_taken_up": {"PF3(g)": 0.56, "IrH(PF3)4(g)": -0.15, "H2(g)": 0.075, "SiF2(g)": 0.01}, "left_after_its_purge": {"P*": 9.8, "F*": 0.15}, "change_in_solids": {"IrSi(s)": -0.063, "Ir2Si(s)": 0.04, "Ir3Si(s)": 0.038, "Ir(s)": 0.037}}, {"dose": "SiHCl3", "gases_given_off_less_taken_up": {"SiHCl3(g)": -320, "SiCl2(g)": 320, "HCl(g)": 320, "H2(g)": 2.3, "SiF2(g)": 0.054, "Cl(g)": 0.0078, "HF(g)": 0.0053}, "left_after_its_purge": {"P*": 9.8, "Cl*": 5.0}, "change_in_solids": {"IrSi(s)": 0.22, "Ir2Si(s)": -0.041, "Ir(s)": -0.039, "Ir3Si(s)": -0.038}}, {"dose": "H2", "gases_given_off_less_taken_up": {"HCl(g)": 5.0, "H2(g)": -2.6, "PH3(g)": 0.057, "HF(g)": 0.034}, "left_after_its_purge": {"P*": 9.8}, "change_in_solids": {}}]}, "simulated_window_up_to_400_°C": {"rev-vdW-DF2": "none", "r²SCAN+rVV10": "none", "optB88-vdW": "none", "RPBE": "none", "agreement": "No functional has one.", "rev-vdW-DF2, if every adsorbate crowds every other": "none", "rev-vdW-DF2, if a metal atom can join or leave the film with one halogen, as at a kink": "none"}}